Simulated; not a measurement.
{"formula": "TlSn2Br6", "space_group": "C2/m", "property": "Mössbauer parameters", "of": {"nucleus": "119Sn"}, "method": {"name": "r²SCAN+rVV10", "program": "dft", "known_error": "In our tests its isomer shifts missed 27 measured ones by 0.12 mm/s on average, and its splittings were typically a quarter off, and too large for tin(II)."}, "notes": ["The parameters are for atoms at rest. Velocities are for the γ ray of 23.87 keV. The splitting has the sign of eQVzz, for the excited level's tabulated quadrupole moment Q of −132 mb (Stone, IAEA, INDC(NDS)-0833, 2021).", "The isomer shift is against CaSnO₃ or SnO₂, from the density at the nucleus by a straight line that is fitted to the measured shifts of 27 sites. How well it ranks similar crystals hasn't been tested.", "Spin–orbit coupling is left out, which can move the gradients at and beside Tl and Sn. In our tests it moved some heavy elements' by next to nothing, and Bi's in Bi₂Se₃ by over half."], "caution": "The crystal's structure or ground state is in some doubt; see the notes after the results.", "values": {"sites": {"Sn": {"isomer_shift_mm_per_s": 3.08, "quadrupole_splitting_mm_per_s": 0.5, "Vzz_1e21_V_per_m2": -5.88, "asymmetry": 0.39, "Vzz_axis": "at 45° to its shortest bond (to Br)"}}}, "structure": {"cell": {"a": 13.392, "b": 5.458, "c": 10.313, "beta": 122.02}, "sites": [["Tl", "2a", 0, 0, 0], ["Sn", "4i", 0.197, 0, 0.6742], ["Br", "4i", 0.0067, 0, 0.6862], ["Br", "4i", 0.2897, 0, 0.367], ["Br", "4i", 0.3422, 0, 0.9732]], "relaxed_in": "r²SCAN+rVV10", "starting_structure": "a calculated one from the Alexandria database"}, "ground_state": {"method": "r²SCAN+rVV10", "program": "dft", "energy_above_hull_meV_per_atom": 91, "magnetic_order": "none"}, "notes_on_the_results": {"notes": ["By Löwdin's projections, Sn's valence shell holds 1.70 s and 1.67 p electrons, of which the p orbital along the axis of Vzz holds 0.59 electrons, and the two across it 0.54 each on average. These counts move charge from anions to cations, so they compare only between sites with like neighbours, and to about 0.03 electron. In our tests an imbalance of under 0.2 electron followed the gradient poorly. In a few test crystals an s electron was worth about +3.6 mm/s of shift, and a p electron −0.4.", "The remaining notes are on the crystal's structure and ground state.", "The crystal's relaxation moved far from the starting structure.", "In our runs, under 1% of the halogen-rich crystals that began from a measured structure were metals without moments. So the real crystal may distort, split its valences or take moments, and have a gap, though HSE06 seldom opened one in such a metal's own structure."]}, "run_times": {"this_property": ["r²SCAN+rVV10 single point with electric field gradients, 2 runs (9 atoms): 26 s (576 k-points) and 35 s (1,200 k-points) on 16 vCPUs (Intel Xeon).", "r²SCAN+rVV10 single point (9 atoms, 288 k-points): 16 s on 16 vCPUs (Intel Xeon).", "Together these used 21 vCPU-minutes."]}}